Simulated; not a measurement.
{"formula": "Mg2TiIr2", "space_group": "Cmmm", "property": "orbital make-up of the electronic states", "method": {"name": "r²SCAN, with Löwdin's projections of the states", "program": "our DFT code", "known_error": "In our tests on 61 crystals, our DFT code and VASP agreed within 0.05 eV on a centre and 1 point on a share nine times in ten, but another choice of orbitals often changes a share by 10 to 60% of itself, and typically moves a centre by 0.1 eV, or by 0.3 for an early metal's d and 0.7 for a metal's p."}, "notes": ["Our DFT code projects the states on free atoms' orbitals, made orthogonal by Löwdin's method, and our own script averages over energy, so counts and shares are approximate.", "A shell's centre is the mean energy of the middle 80% of its filled states, over all its element's atoms, and its marks are the means around their 10% and 90% points. Its count includes its share of the bonds, so a formally empty shell has one too.", "Energies are from the Fermi level, and states are counted down to −12 eV, or −17 for Ti 3d. A shell may have gaps between its marks, so its centre is a mean and needn't be a level. Weight in a distant band can pull a mark far out, and the centre too.", "Densities of states are of both spins, and are converged to about 5%, except beside narrow peaks and in dips. Those at the Fermi level are averaged over about 0.1 eV, so beside a steep edge they take in its tail.", "These states are calculated without spin–orbit coupling, which would split Ir 5d."], "caution": "Some of these results are doubtful; see the notes after them.", "structure": {"cell": {"a": 3.033, "b": 18.791, "c": 3.02}, "sites": [["Mg", "4i", 0, 0.1717, 0], ["Ti", "2a", 0, 0, 0], ["Ir", "4j", 0, 0.4185, 0.5]], "relaxed_in": "r²SCAN", "starting_structure": "a calculated one from the Alexandria database"}, "values": {"filled_shells": {"Ti 3d": {"electrons_per_atom": 2.8, "centre_eV": -3.16, "lower_mark_eV": -5.2, "upper_mark_eV": -0.8}, "Ir 5d": {"electrons_per_atom": 8.3, "centre_eV": -3.12, "lower_mark_eV": -4.9, "upper_mark_eV": -1.4}}, "states_at_the_fermi_level_per_eV_per_atom": 0.31, "mean_states_per_eV_per_atom_in_ranges_from_the_fermi_level": {"−1.5 to 0 eV": 0.54, "−0.3 to 0 eV": 0.29, "0 to 0.3 eV": 0.3, "0 to 1.5 eV": 0.61}, "shares_at_the_fermi_level_percent": {"Ir 5d": 30, "Ti 3d": 25, "the rest": 45}, "states_at_the_fermi_level_per_eV_per_atom_of_its_element": {"Ti 3d": 0.38, "Ir 5d": 0.23}}, "ground_state": {"method": "r²SCAN", "program": "our DFT code", "energy_above_hull_meV_per_atom": 54, "magnetic_order": "none"}, "notes_on_the_results": {"notes": ["Within 1.5 eV of the Fermi level the density of states, per eV and atom and averaged over about 0.1 eV, is highest (1.23) at −1.45 eV. Within 1.5 eV of the Fermi level it is lowest (0.28) at −0.20 eV.", "The rest of the states lies in shells that aren't named, such as most elements' outer s, or in no orbital, as between the atoms. At the Fermi level it is so large that the named shells are a poor description. Most metals' empty p shells aren't projected on, so their neighbours' counts and shares take in part of that weight."]}, "run_times": {"this_property": ["Our DFT code, r²SCAN single point with density of states (5 atoms, 12×12×12 k-mesh, 22×22×22 k-mesh for the density of states): 32 s on 16 vCPUs (AMD EPYC)."]}}